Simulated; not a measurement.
{"formula": "SrHfGe2O7", "space_group": "C2", "property": "spontaneous polarisation and its reversal", "method": {"name": "r²SCAN, by the Berry phase along a path from a relaxed non-polar structure, at 0 K", "program": "The DFT code, with our own scripts for that structure, the path, the branch and the barrier", "known_error": "No measurement tests this route's polarisation, but those of 22 ferroelectric phases were typically 28% from the measured ones in our tests."}, "notes": ["The polarisation by this route is the change from the reference, a non-polar structure halfway to the reversed crystal, on the one branch that the Berry phase follows over 7 points of a path from there to the crystal, which are interpolated and not relaxed. It is the charge that this route carries, and one that moves other atoms, or turns whole molecules, can give another size or the opposite sign.", "The reference was relaxed with its symmetry held, and is given with its own axes, origin and order of sites.", "The shifts of the crystal's sites run from the reference to the crystal, and are measured from the mean of the O atoms.", "The reference is the top of the path. Another route could be easier.", "Of three far references that were found, DFT was given only the one that a learned potential, PET-OMat, chose after relaxing each itself. No value here is the potential's.", "References were sought only in the crystal's primitive cell. An antipolar order that needs a larger cell wasn't tried, and could lie far lower, even below the crystal.", "The values leave out spin–orbit coupling.", "The remaining notes are on the crystal's structure and ground state.", "The gap in r²SCAN is typically 20 to 30% too narrow, by our tests."], "caution": "Some of these results are doubtful; see the notes after them.", "structure": {"cell": {"a": 7.2, "b": 8.835, "c": 4.846, "beta": 100.15}, "sites": [["Sr", "2a", 0, 0, 0], ["Hf", "2a", 0, 0.5949, 0], ["Ge", "4c", 0.2165, 0.2713, 0.4275], ["O", "2b", 0, 0.1935, 0.5], ["O", "4c", 0.1224, 0.7771, 0.2628], ["O", "4c", 0.1758, 0.439, 0.235], ["O", "4c", 0.2169, 0.6284, 0.7846]], "relaxed_in": "r²SCAN", "starting_structure": "a calculated one from the Open Quantum Materials Database"}, "values": {"spontaneous_polarisation_μC_per_cm2": null, "switching_barrier_upper_bound_meV_per_atom": 442, "polar_well_depth_upper_bound_meV_per_atom": null, "ideal_switching_field_upper_bound_MV_per_cm": 133, "polarisation_by_this_route_μC_per_cm2": 116, "its_components_along_the_axes_μC_per_cm2": {"b": -116}, "quanta_between_branches_μC_per_cm2": {"b": 93.3}, "shifts_along_the_polarisation_Å": {"Sr": 1.11, "Hf": 0.28, "Ge": 0.93, "O1": -0.6, "O2": 0.41, "O3": -0.09, "O4": -0.02}, "reference_band_gap_eV": 1.6, "reference_energy_above_the_crystal_meV_per_atom": 442, "reference_structure": {"space_group": "C2/m", "cell": {"a": 7.333, "b": 6.805, "c": 5.19, "beta": 93.57}, "sites": [["Sr", "2a", 0, 0, 0], ["Hf", "2b", 0, 0.5, 0], ["Ge", "4f", 0.25, 0.25, 0.5], ["O", "2c", 0, 0, 0.5], ["O", "4i", 0.3388, 0, 0.3396], ["O", "8j", 0.1596, 0.3027, 0.1922]]}}, "ground_state": {"method": "r²SCAN", "program": "dft", "energy_above_hull_meV_per_atom": 10, "magnetic_order": "none"}, "notes_on_the_results": {"notes": ["The polarisation is given as this route's and not as the crystal's, since a path with a barrier of over 300 meV per atom doesn't show that a field could reverse the crystal.", "The ideal field comes from the path's steepest slope of the energy against the polarisation, with the whole crystal turning over at once. That is 3.0 times the path's mean slope, against 1.5 in a simple double well. Much of it may therefore arise because the points between the ends aren't relaxed. Real crystals switch at far lower fields, by moving the walls between domains, if they don't break down first.", "The path has a gap at every point that was calculated.", "The reference lies so high that it says little of how firmly the crystal is polar, and no depth is given for the polar well.", "The search went on to far references, which take a large shear, or a shift of over 1.2 Å for some atom or 0.56 Å as a root mean square. Their paths' values are printed only for comparison, since a real crystal may well not switch by so long a route.", "A far one, in space group C222, lies 488 meV per atom above the crystal. Its unrelaxed path's barrier is 488 meV per atom, and it carries 23.0 μC/cm²."]}, "run_times": {"this_property": ["r²SCAN relaxation, 4 runs (11 atoms): from 9 s (75 k-points, 2 steps) to 24 s (64 k-points, 10 steps) on 4 vCPUs (AMD EPYC), summing to 63 s.", "r²SCAN single point, 2 runs (11 atoms, 288 k-points): 16 to 17 s each on 4 vCPUs (AMD EPYC).", "r²SCAN single point with band energies, 5 runs (11 atoms): from 7 s (72 k-points, bands at 8 k-points) to 18 s (72 k-points, bands at 91 k-points) on 4 vCPUs (AMD EPYC), summing to 56 s.", "r²SCAN single point with Berry-phase polarisation, 16 runs (11 atoms, 7×7×7 k-mesh): 17 to 27 s each on 4 vCPUs (AMD EPYC), summing to 6.3 min.", "The learned potential PET-OMat, screening of polarisation-switching paths (11 atoms, 3 paths): 21 s on 4 vCPUs (AMD EPYC).", "Together these used 37 vCPU-minutes."]}}